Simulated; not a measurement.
{"formula": "TlIrBr6", "space_group": "C2/m", "property": "refractive index and optical absorption", "method": {"name": "r²SCAN+rVV10 by independent particles, moved to HSE06's gap, without excitons, local fields, phonons or spin–orbit coupling", "program": "dft", "known_error": "In our tests on 54 crystals with direct gaps over 1.2 eV, it missed the refractive index measured below the gap by 3% on average, while Abbe numbers were about a quarter too high, and absorption near the edge was often only half the measured."}, "notes": ["Local fields would lower the index and the absorption most for light polarised perpendicular to its chains. If p, d or f levels of Tl and Ir form a band edge, spin–orbit coupling mixes them, which can brighten a weak or forbidden transition, though not one that parity forbids, and can shrink the spread between polarisations.", "The onsets share the error of HSE06's gap. In our tests on nine compounds of Pd, Pt or Ir without moments, none an oxide, fluoride or chloride, HSE06 missed the measured gap by 0.3 eV on average, either way.", "In our tests on five halides of Tl or Pb, HSE06's gap with the coupling was 0.4 to 1.0 eV narrower than the measured one.", "Coordinates of k are in the reciprocal axes of the conventional cell."], "caution": "Some of these results are doubtful; see the notes after them.", "structure": {"cell": {"a": 8.193, "b": 9.98, "c": 7.038, "beta": 112.67}, "sites": [["Tl", "2a", 0, 0, 0], ["Ir", "2c", 0, 0, 0.5], ["Br", "4i", 0.2649, 0, 0.4105], ["Br", "8j", 0.1264, 0.1726, 0.7711]], "relaxed_in": "r²SCAN+rVV10", "starting_structure": "a calculated one from the Alexandria database"}, "values": {"refractive_index_at_long_wavelengths": 2.44, "electronic_permittivity": 5.93, "refractive_index_at_589_nm": 2.5, "refractive_index_at_589_nm_by_polarisation": {"along b": 1.37, "at 7° from a": 1.83, "nearly perpendicular to the ab plane": 3.71}, "birefringence_at_long_wavelengths": 0.696, "birefringence_at_589_nm": 2.338, "abbe_number": null, "onset_of_direct_absorption_at_1_per_μm_eV": 1.72, "onset_above_band_gap_eV": 0.2, "onset_of_direct_absorption_at_10_per_μm_eV": 1.87, "direct_absorption_at_589_nm_per_μm": 10, "efficiency_of_an_ideal_solar_cell_0.5_μm_thick_by_direct_absorption_percent": 24.4}, "ground_state": {"method": "r²SCAN+rVV10", "program": "dft", "energy_above_hull_meV_per_atom": 53, "magnetic_order": "none"}, "notes_on_the_results": {"notes": ["Every transition is moved up by 0.75 eV, which makes the least direct gap 1.72 eV, as in HSE06. The band gap in HSE06 is 1.52 eV, and without phonons nothing is absorbed between the two.", "The transition across r²SCAN+rVV10's least direct gap, at the zone-boundary point k = (0, 1, 0), is forbidden or nearly so: its Kane energy 2|p|²/m is under 0.01 eV. The first transition at that point whose mean Kane energy is 1 eV or more lies 3.04 eV higher.", "Some polarisation reaches 1 per μm at 1.72 eV, and at 1.88 eV all of them do, a spread of 0.16 eV. The first polarisation lies along b and the last at 42° from a, 90° apart.", "Up to 9 eV, the mean ε₂, smoothed by 0.1 eV, has 5 peaks, of which the lowest in energy and the most prominent are 5.6 at 2.0 eV, 6.6 at 2.3 eV, 4.8 at 4.4 eV and 4.5 at 7.6 eV.", "Light of 589 nm lies above the direct gap, so the index there is the real part of a complex one, which we haven't tested and which can change fast with the wavelength. The mean index doesn't rise from 656 nm to 486, where it is 3.62 and 1.87, so it has no Abbe number.", "Sunlight (AM1.5G) offers 28.4 mA/cm² above the band gap of 1.52 eV, of which a film 500 nm thick on a mirror, with no reflection at its front, absorbs 21.9 by direct transitions. With only the radiative loss of a perfect absorber with that gap, a film's efficiency would be 24.4%.", "Spin–orbit coupling, which is left out, narrows the least direct gap by 0.08 eV, and may move the onsets by as much.", "The remaining notes are on the crystal's structure and ground state.", "In our tests on compounds of Rh, Ir, Pd, Pt or Au with oxygen or a halogen, so narrow a gap in r²SCAN+rVV10 was typically 45 to 65% narrower than HSE06's, which may itself be too wide."]}, "run_times": {"this_property": ["HSE06 single point with band energies (8 atoms, 64 k-points, bands at 2 k-points): 15 s on 16 vCPUs (Intel Xeon).", "r²SCAN+rVV10 single point with independent-particle optics (8 atoms, 144 k-points, 72-point k-mesh for the optics, 88 bands, k·p interpolation between the k-points): 54 s on 4 vCPUs (AMD EPYC).", "r²SCAN+rVV10 single point with independent-particle optics (8 atoms, 144 k-points, 1 k-point for the optics, 19 empty bands): 32 s on 4 vCPUs (AMD EPYC).", "Together these used 9.7 vCPU-minutes."]}}